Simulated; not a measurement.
{"material": "amorphous Ge₃₄Sb₂₈Te₃₈", "family": "infrared chalcogenide glasses", "design": {"base": "Ge", "second": "Sb", "second_percent": 28, "third": "Te", "third_percent": 38, "fourth": null, "fourth_percent": 0}, "nominal_atomic_percent": {"Ge": 34.0, "Sb": 28.0, "Te": 38.0}, "method": "One cell of this glass, which learned potentials quenched from the melt and DFT then relaxed. One cell's values scatter about the glass's. The melts were cooled under a load, which was chosen to bring six trial glasses near their measured densities. So fast a quench leaves more disorder than a real glass has, and the composition may really crystallise or unmix. VASP then calculated the cells in r²SCAN+rVV10 at one k-point, without spin. A cell counts as relaxed if no force is over 0.15 eV/Å. A learned potential proposes how the ions follow a strain or a field, and directions in which it slides are pinned. That can leave one cell's modulus a fifth too high. The moduli are Voigt's averages, an upper bound. Neighbours are counted within 0.4 Å of the sum of their covalent radii but not across four-membered rings, and their means are over the atoms. The mean bond length averages each kind of bond's median. The formation energy is from the elements' crystals and molecules, whose runs had their own cutoff and k-meshes, with no correction. The electrons' responses are plain r²SCAN's. The spectrum is of independent electrons on a finer mesh, with the empty bands raised by HSE06's shift. Tauc's line is fitted where α is 100,000 to 400,000 per cm. The index is at 1550 nm, from that spectrum alone. The index leaves out the defects' absorption, below the Tauc gap or under 0.25 eV in r²SCAN. A nearly gapless cell's index can be a fifth from the others'.", "check_against_measurements": {"summary": "Against measurements on chalcogenide films and glasses, this method's mean error, and its root-mean-square error in a change, were: density 3% low and 4% (32 cases, and 1 with no value); Young's modulus 14% low and 20% (32 cases); index 7% high and 11% (18 cases); dielectric constant κ 4% high and 24% (8 cases, and 2 with no value); Tauc gap 22% low and 29% (27 cases). Over amorphous materials of all sorts, they were 1% high and 2% for 50 bond lengths, and 1% high and 13% for 53 coordination numbers. Between like materials the Tauc gap did no better than predicting no change. There were too few cases to judge dielectric constant κ. No formation energy or thermal conductivity was compared.", "properties": {"density": {"bar": "met", "least_change_taken_as_resolved": "10%"}, "Young's modulus": {"bar": "missed, with an error in a change of 20%, against a bar of 13% and 44% for predicting no change", "least_change_taken_as_resolved": "22%"}, "refractive index": {"bar": "missed, with an error in a change of 11%, against a bar of 3.5% and 22% for predicting no change", "least_change_taken_as_resolved": "13%"}, "mean bond length": {"bar": "missed, with an error in a change of 2.7% among films, against a bar of 2% and 22% for predicting no change", "least_change_taken_as_resolved": "4%"}, "mean coordination number": {"bar": "missed, with an error in a change of 13% (15% among films), against a bar of 10% and 69% for predicting no change", "least_change_taken_as_resolved": "17%"}}, "failed": {"Tauc gap, between like materials": "an error in a change of 29%, against a bar of 9% and 24% for predicting no change"}}, "atoms_in_the_cell": {"Ge": 34, "Sb": 28, "Te": 38}, "density_g_per_cm3": 5.586, "youngs_modulus_gpa": 27.087, "mean_coordination": 3.06, "mean_bond_length_angstrom": 2.731, "formation_energy_ev_per_atom": 0.085, "refractive_index": 5.209, "tauc_gap_ev": 0.266, "bulk_modulus_gpa": 21.16, "shear_modulus_gpa": 10.526, "hse06_gap_between_levels_at_gamma_ev": 0.543, "failures": ["It gave no response to a field. Its ε∞ was very uneven or far too large, as a level in the gap can make it, and is left out."], "structure_from_the_learned_potential": {"cubic_cell_side_angstrom": 14.617, "positions_angstrom": {"Ge": [[0.046, 3.843, 14.381], [7.514, 2.946, 13.465], [3.744, 1.08, 9.171], [6.447, 12.767, 4.748], [6.647, 7.195, 4.15], [7.165, 13.661, 8.51], [2.842, 8.234, 1.86], [1.717, 0.845, 7.559], [14.21, 9.843, 14.235], [9.488, 1.616, 9.286], [14.095, 1.648, 10.706], [1.575, 11.341, 13.923], [4.079, 7.187, 7.37], [5.08, 5.235, 0.837], [7.423, 14.005, 12.396], [10.037, 7.025, 6.31], [3.148, 5.373, 4.094], [0.891, 6.107, 0.412], [2.789, 5.104, 1.665], [11.746, 10.863, 2.78], [12.286, 11.264, 0.375], [7.249, 4.798, 4.355], [7.279, 2.856, 9.376], [13.34, 11.015, 4.692], [8.142, 13.085, 1.451], [0.152, 13.54, 7.408], [4.761, 1.166, 2.096], [3.255, 14.271, 3.807], [6.261, 3.063, 0.979], [0.439, 9.795, 10.022], [4.295, 7.37, 4.935], [4.202, 11.892, 2.07], [11.947, 3.189, 7.325], [10.698, 6.974, 8.736]], "Sb": [[13.88, 8.846, 7.702], [2.153, 2.59, 0.881], [11.701, 0.777, 1.811], [6.776, 7.066, 10.118], [10.289, 8.406, 12.777], [6.822, 10.685, 11.097], [8.477, 3.376, 2.451], [9.132, 5.904, 1.294], [9.062, 5.144, 13.006], [14.034, 0.794, 3.531], [4.53, 8.892, 10.61], [5.582, 5.038, 8.133], [0.686, 4.372, 11.848], [7.811, 9.394, 8.671], [1.55, 13.933, 0.121], [10.477, 8.484, 2.741], [7.494, 7.553, 12.891], [3.089, 3.028, 12.671], [0.196, 8.629, 4.963], [1.89, 6.912, 12.653], [12.872, 13.59, 5.492], [13.734, 5.033, 3.404], [12.225, 7.19, 4.651], [9.268, 5.084, 9.988], [13.76, 11.857, 11.294], [0.072, 8.296, 1.716], [8.597, 8.896, 4.977], [12.197, 2.91, 14.389]], "Te": [[4.95, 3.581, 4.942], [4.89, 9.632, 7.896], [4.717, 5.65, 12.922], [2.082, 1.684, 5.125], [10.148, 12.846, 3.309], [4.591, 13.897, 0.15], [3.773, 10.07, 0.041], [10.563, 0.888, 7.026], [3.223, 9.622, 4.154], [6.719, 11.005, 2.754], [11.594, 10.321, 6.626], [1.081, 5.383, 5.663], [9.183, 13.77, 10.271], [1.92, 7.309, 8.816], [6.121, 1.663, 11.561], [1.094, 12.896, 2.754], [12.89, 13.776, 14.365], [9.997, 11.074, 13.709], [8.846, 4.663, 6.445], [11.254, 3.08, 10.531], [1.406, 11.318, 7.647], [13.137, 13.888, 9.49], [8.189, 12.194, 6.625], [13.147, 6.213, 8.621], [6.32, 1.264, 7.417], [13.829, 8.229, 12.227], [12.166, 2.97, 4.495], [1.935, 0.615, 11.405], [7.121, 0.301, 3.332], [11.901, 5.436, 0.941], [6.247, 7.515, 1.576], [3.37, 3.815, 9.333], [14.583, 2.714, 8.261], [5.217, 12.744, 9.95], [4.12, 12.86, 5.888], [2.04, 11.644, 11.393], [9.148, 0.932, 13.88], [10.605, 9.293, 10.041]]}}, "structure_relaxed_by_dft": {"cubic_cell_side_angstrom": 14.719, "positions_angstrom": {"Ge": [[0.122, 3.88, 14.489], [7.568, 2.988, 13.505], [3.627, 1.06, 9.403], [6.614, 12.889, 4.758], [6.675, 7.234, 4.151], [7.14, 13.655, 8.565], [2.86, 8.336, 1.882], [1.695, 0.869, 7.691], [14.291, 9.893, 14.36], [9.516, 1.598, 9.226], [13.871, 1.584, 10.665], [1.571, 11.399, 14.098], [4.038, 7.164, 7.364], [5.162, 5.29, 0.883], [7.501, 14.157, 12.437], [10.047, 7.112, 6.425], [3.197, 5.37, 4.138], [0.94, 6.163, 0.523], [2.851, 5.091, 1.719], [11.763, 10.923, 2.799], [12.375, 11.343, 0.398], [7.333, 4.868, 4.271], [7.263, 2.78, 9.29], [13.295, 11.084, 4.77], [8.296, 13.321, 1.446], [0.168, 13.648, 7.422], [4.846, 1.227, 2.135], [3.389, 14.364, 3.935], [6.381, 3.126, 0.972], [0.82, 9.969, 9.986], [4.321, 7.423, 4.944], [4.32, 11.967, 2.103], [12.016, 3.213, 7.214], [10.728, 6.998, 8.893]], "Sb": [[13.91, 8.965, 7.872], [2.241, 2.619, 0.879], [11.852, 0.731, 1.753], [6.612, 7.025, 10.315], [10.314, 8.456, 13.1], [6.718, 10.581, 11.262], [8.641, 3.514, 2.363], [9.289, 6.035, 1.082], [9.07, 5.193, 12.899], [14.247, 0.757, 3.448], [4.351, 8.88, 10.726], [5.594, 5.081, 8.228], [0.702, 4.551, 11.932], [7.7, 9.329, 8.844], [1.636, 13.946, 0.273], [10.527, 8.48, 2.84], [7.539, 7.663, 13.083], [3.081, 3.155, 12.714], [0.097, 8.801, 5.116], [1.878, 7.041, 12.843], [13.054, 13.729, 5.429], [13.897, 5.116, 3.503], [12.32, 7.248, 4.779], [9.118, 5.103, 9.875], [13.903, 11.824, 11.266], [0.061, 8.382, 1.795], [8.606, 8.93, 5.005], [12.355, 2.897, 14.443]], "Te": [[5.099, 3.54, 4.808], [4.816, 9.618, 8.013], [4.74, 5.652, 13.06], [2.176, 1.641, 5.245], [10.26, 12.973, 3.366], [4.636, 14.003, 0.163], [3.82, 10.153, 0.061], [10.681, 0.864, 7.002], [3.392, 9.738, 4.139], [6.908, 11.193, 2.698], [11.635, 10.482, 6.809], [1.083, 5.21, 5.685], [9.214, 13.875, 10.28], [1.888, 7.169, 8.782], [6.186, 1.712, 11.584], [1.222, 12.909, 2.889], [13.028, 13.82, 14.416], [10.073, 11.17, 13.833], [8.944, 4.697, 6.374], [11.209, 3.178, 10.501], [1.542, 11.468, 7.647], [13.177, 13.851, 9.467], [8.303, 12.248, 6.68], [13.185, 6.272, 8.545], [6.214, 1.139, 7.471], [13.979, 8.327, 12.277], [12.311, 2.963, 4.435], [1.642, 0.826, 11.49], [7.278, 0.391, 3.392], [12.044, 5.422, 0.899], [6.365, 7.601, 1.561], [3.347, 3.839, 9.381], [14.574, 2.697, 8.31], [5.256, 12.792, 10.149], [4.302, 12.841, 5.932], [2.02, 12.007, 11.602], [9.257, 1.015, 13.916], [10.52, 9.249, 10.258]]}}, "run_times": ["melt and quench on a learned NEP in LAMMPS, and an anneal on PET-MAD-S 1.6, 6 runs (100 atoms): 1,034 to 1,207 s each on 4 vCPUs (AMD EPYC).", "r²SCAN+rVV10 relaxation in VASP, 5 runs (100 atoms): 682 to 1,267 s each on 16 vCPUs (AMD EPYC).", "r²SCAN response to a field in VASP, 2 runs (100 atoms): 3,055 to 3,245 s each on 16 vCPUs (AMD EPYC).", "r²SCAN+rVV10 force constants in VASP, 2 runs (100 atoms): 406 to 682 s each on 16 vCPUs (AMD EPYC, Intel Xeon).", "r²SCAN+rVV10 elastic constants in VASP, 5 runs (100 atoms): 821 to 2,198 s each on 16 vCPUs (AMD EPYC, Intel Xeon).", "HSE06 levels in VASP, 3 runs (100 atoms): 226 to 304 s each on 16 vCPUs (AMD EPYC, Intel Xeon).", "r²SCAN optical spectrum in VASP, 3 runs (100 atoms): 476 to 642 s each on 16 vCPUs (AMD EPYC).", "r²SCAN response to a field in VASP, with no result: 3,735 s on 16 vCPUs (Intel Xeon)."]}